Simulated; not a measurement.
{"formula": "C18H28N4O2S2Si", "space_group": "P-1", "property": "band gap", "method": {"name": "HSE06, without phonons or spin–orbit coupling, but for the values that name the coupling", "program": "dft", "known_error": ""}, "notes": ["HSE06's band edges were sought on its k-mesh, at points where the ground state's bands lie at or near their edges, and where its own levels pointed to a narrower gap. So a place that symmetry doesn't fix is usually taken from those bands, and is only rough.", "Coordinates of k are in the reciprocal axes of the conventional cell."], "values": {"band_gap_eV": 3.94, "gap_type": "indirect", "valence_top_at": "near k = (0.07, −0.36, 0.34)", "conduction_bottom_at": "near k = (0.33, 0.2, 0.33)", "least_direct_gap_eV": 4.01, "least_direct_gap_at": "zone-boundary point k = (0.5, 0.5, 0)", "band_gap_with_spin_orbit_eV": 3.94}, "structure": {"cell": {"a": 6.852, "b": 8.578, "c": 9.112, "alpha": 75.25, "beta": 86.02, "gamma": 81.94}, "sites": [["N", "2i", 0.1375, 0.8166, 0.1194], ["N", "2i", 0.1278, 0.9499, 0.8214], ["H", "2i", -0.0135, 0.5872, 0.8401], ["H", "2i", -0.0048, 0.1587, 0.5637], ["H", "2i", 0.1916, 0.655, 0.6385], ["H", "2i", 0.1973, 0.1825, 0.7623], ["H", "2i", 0.1886, 0.0374, 0.4912], ["H", "2i", 0.2164, 0.2375, 0.494], ["H", "2i", 0.3296, 0.4505, 0.0397], ["H", "2i", 0.3153, 0.8295, 0.5889], ["H", "2i", 0.3518, 0.3781, 0.8714], ["H", "2i", 0.3886, 0.6702, 0.7455], ["H", "2i", 0.4834, 0.2664, 0.03], ["H", "2i", 0.476, 0.8552, 0.3448], ["H", "2i", 0.5056, 0.0175, 0.839], ["H", "2i", 0.4806, 0.0658, 0.3209], ["Si", "1a", 0, 0, 0], ["C", "2i", 0.0183, 0.2968, 0.1327], ["C", "2i", 0.1216, 0.8075, 0.7927], ["C", "2i", 0.1772, 0.2465, 0.0493], ["C", "2i", 0.1549, 0.128, 0.5571], ["C", "2i", 0.205, 0.7057, 0.215], ["C", "2i", 0.2354, 0.0764, 0.7167], ["C", "2i", 0.2603, 0.7397, 0.6831], ["C", "2i", 0.3441, 0.3425, 0.9958], ["C", "2i", 0.4591, 0.0387, 0.7228], ["O", "2i", 0.1954, 0.1071, 0.0127], ["S", "2i", 0.2981, 0.5556, 0.3445]], "relaxed_in": "r²SCAN+rVV10", "starting_structure": "a measured one from the Crystallography Open Database"}, "ground_state": {"method": "r²SCAN+rVV10", "program": "dft", "energy_above_hull_meV_per_atom": 172, "band_gap_eV": 3.13, "magnetic_order": "none"}, "notes_on_the_results": {"notes": ["Spin–orbit coupling doesn't change the gap in r²SCAN on this structure, and so is taken not to change HSE06's.", "The remaining notes are on the crystal's structure and ground state.", "Its volume ends 6% smaller than in the measured structure from which it began. The calculation leaves out thermal and zero-point expansion."]}, "run_times": {"this_property": ["HSE06 single point with band energies (55 atoms, 12 k-points, bands at 10 k-points): 29 s on 16 vCPUs (AMD EPYC).", "r²SCAN single point, 2 runs (55 atoms): 8 s (24 k-points) and 22 s (90 k-points) on 16 vCPUs (AMD EPYC).", "r²SCAN single point with band energies, 3 runs (55 atoms, 24 k-points): from 9 s (bands at 15 k-points) to 18 s (bands at 76 k-points) on 16 vCPUs (AMD EPYC), summing to 43 s.", "r²SCAN+SOC single point with band energies (55 atoms, 24 k-points, with a search for the band edges over many further k-points): 25 s on 16 vCPUs (AMD EPYC).", "Together these used 34 vCPU-minutes.", "Of these, the runs added for a study of the band edges with spin–orbit coupling (methods run: r²SCAN, r²SCAN+SOC) used 26 vCPU-minutes.", "A calculation may also rest on runs that weren't added for it."]}}